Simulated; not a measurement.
{"series": "A molecule breaks one of a surface atom's bonds (the etchant: HX; the proton's relay: none; the surface: Si(110), with one H on each top Si atom; the site: 1; the bond: to *SiH (a chain bond); the atom's end groups: X₂; the atom's bonds to the solid: 2; the earlier steps: 1 × HX)", "what_changes": "the halogen X", "about": "These values are gathered from the members' own records, and the series may have further members that aren't given here. A pair of members is compared in the methods that have both. The methods disagree on it if two put it in opposite orders, each by more than any stated margin, and it's otherwise too close to tell if one is within that margin. Signs are counted likewise. A percentage is null where the mean size is within the margin. Agreement between methods doesn't show that they're right.", "quantities": [{"quantity": "the barrier from the lowest earlier minimum on the surface to the saddle, in eV", "methods_and_checks": [{"for": ["F", "Cl", "Br"], "about": "Plane-wave PAW DFT on slabs in VASP 6.6.1, with no zero-point terms. A learned potential proposed the structures, r²SCAN+rVV10 converged them, and any other method is a single point on those. Where 17 saddles from the same search were set against experiments, mostly for small molecules on silicon and metals, r²SCAN+rVV10's energy from the gas was off by 0.38 eV on average (70% of their mean size), and too low in 16. Against seven measured activation energies of eliminations from silanes, halodisilanes and germanes in the gas, r²SCAN+rVV10 with zero-point terms was off by 0.18 eV on average (8%), and missed our mark on the changes between like reactions (0.28 eV off, or about 100% of their mean size). On those molecules ωB97M-V (7%) and CCSD(T) (5%) met our marks. The highest step of one atom's removal didn't predict the measured activation energies of eight whole etches of Si and SiO₂, and missed our mark. Three of those, all by halogens or their atoms, had a stage for which no path to a stable product was found, and the other five were off by 0.8 eV on average (about 80%). These checks, and any counts of repeated searches, are from calculations in our DFT code, another code. The quickest 26 of 28 steps that were searched afresh in both codes had the same sort of outcome, though in one a search found only a part of the path. Their r²SCAN+rVV10 barriers and other energies differed by a mean 0.018 eV (under 2%), and by at most 0.05 eV but for two reaction energies (0.13 and 0.28 eV), whose searches probably found different products. The other 2 weren't compared. RPBE has no dispersion term, so can put a state that dispersion binds, as it does a large adsorbed molecule, far too high. The methods' agreement is therefore also counted without it. A value “on a cluster” is a hybrid's on the slab, corrected to the named method on a cluster that is cut from it, and so isn't independent of that hybrid's."}, {"for": ["I"], "about": "Plane-wave PAW DFT on slabs in VASP 6.6.1, with no zero-point terms. A learned potential proposed the structures, r²SCAN+rVV10 converged them, and any other method is a single point on those. Where 17 saddles from the same search were set against experiments, mostly for small molecules on silicon and metals, r²SCAN+rVV10's energy from the gas was off by 0.38 eV on average (70% of their mean size), and too low in 16. Against seven measured activation energies of eliminations from silanes, halodisilanes and germanes in the gas, r²SCAN+rVV10 with zero-point terms was off by 0.18 eV on average (8%), and missed our mark on the changes between like reactions (0.28 eV off, or about 100% of their mean size). On those molecules ωB97M-V (7%) and CCSD(T) (5%) met our marks. The highest step of one atom's removal didn't predict the measured activation energies of eight whole etches of Si and SiO₂, and missed our mark. Three of those, all by halogens or their atoms, had a stage for which no path to a stable product was found, and the other five were off by 0.8 eV on average (about 80%). These checks, and any counts of repeated searches, are from calculations in our DFT code, another code. The quickest 26 of 28 steps that were searched afresh in both codes had the same sort of outcome, though in one a search found only a part of the path. Their r²SCAN+rVV10 barriers and other energies differed by a mean 0.018 eV (under 2%), and by at most 0.05 eV but for two reaction energies (0.13 and 0.28 eV), whose searches probably found different products. The other 2 weren't compared. RPBE has no dispersion term, so can put a state that dispersion binds, as it does a large adsorbed molecule, far too high. The methods' agreement is therefore also counted without it."}], "members": [{"member": "F", "note": "Earlier steps pressed their atoms into a tight place, and the value includes the relief of any strain there.", "r²SCAN+rVV10": 1.17, "CCSD(T) on a cluster": 1.6, "HSE06-D3(BJ)": 1.41, "rev-vdW-DF2": 1.19, "RPBE": 1.41, "ωB97M-V on a cluster": 1.47}, {"member": "Cl", "note": "Earlier steps pressed their atoms into a tight place, and the value includes the relief of any strain there.", "r²SCAN+rVV10": 1.64, "CCSD(T) on a cluster": 1.99, "HSE06-D3(BJ)": 1.79, "rev-vdW-DF2": 1.55, "RPBE": 1.83, "ωB97M-V on a cluster": 1.92}, {"member": "Br", "note": "Earlier steps pressed their atoms into a tight place, and the value includes the relief of any strain there.", "r²SCAN+rVV10": 1.56, "HSE06-D3(BJ)": 1.67, "rev-vdW-DF2": 1.48, "RPBE": 1.78, "ωB97M-V on a cluster": 1.76}, {"member": "I", "note": "No path was found. Earlier steps pressed their atoms into a tight place, and the value includes the relief of any strain there."}], "agreement": {"margin": 0.03, "all methods but CCSD(T) on a cluster and RPBE and ωB97M-V on a cluster": {"on_each_member's_sign": {"agree": 3, "disagree": 0}, "on_each_pair's_order": {"agree": 3, "disagree": 0}}, "all methods": {"on_each_member's_sign": {"agree": 3, "disagree": 0}, "on_each_pair's_order": {"agree": 3, "disagree": 0}}, "HSE06-D3(BJ) against r²SCAN+rVV10": {"on_each_member's_sign": {"agree": 3, "disagree": 0}, "on_each_pair's_order": {"agree": 3, "disagree": 0}, "mean_difference": 0.167, "mean_absolute_difference_as_percent_of_the_mean_size": 11.4, "mean_absolute_difference_in_changes_between_members_as_percent_of_their_mean_size": 27.7}, "rev-vdW-DF2 against r²SCAN+rVV10": {"on_each_member's_sign": {"agree": 3, "disagree": 0}, "on_each_pair's_order": {"agree": 3, "disagree": 0}, "mean_difference": -0.05, "mean_absolute_difference_as_percent_of_the_mean_size": 4.3, "mean_absolute_difference_in_changes_between_members_as_percent_of_their_mean_size": 23.4}, "RPBE against r²SCAN+rVV10": {"on_each_member's_sign": {"agree": 3, "disagree": 0}, "on_each_pair's_order": {"agree": 3, "disagree": 0}, "mean_difference": 0.217, "mean_absolute_difference_as_percent_of_the_mean_size": 14.9, "mean_absolute_difference_in_changes_between_members_as_percent_of_their_mean_size": 10.6}, "ωB97M-V on a cluster against r²SCAN+rVV10": {"on_each_member's_sign": {"agree": 3, "disagree": 0}, "on_each_pair's_order": {"agree": 3, "disagree": 0}, "mean_difference": 0.26, "mean_absolute_difference_as_percent_of_the_mean_size": 17.8, "mean_absolute_difference_in_changes_between_members_as_percent_of_their_mean_size": 21.3}, "CCSD(T) on a cluster against r²SCAN+rVV10": {"on_each_member's_sign": {"agree": 2, "disagree": 0}, "on_each_pair's_order": {"agree": 1, "disagree": 0}, "mean_difference": 0.39, "mean_absolute_difference_as_percent_of_the_mean_size": 27.8, "mean_absolute_difference_in_changes_between_members_as_percent_of_their_mean_size": 17.0}}}, {"quantity": "the largest rise on the whole way from the reactants to the products, any desorption included, in eV", "methods_and_checks": [{"for": ["F", "Cl", "Br"], "about": "Plane-wave PAW DFT on slabs in VASP 6.6.1, with no zero-point terms. A learned potential proposed the structures, r²SCAN+rVV10 converged them, and any other method is a single point on those. Where 17 saddles from the same search were set against experiments, mostly for small molecules on silicon and metals, r²SCAN+rVV10's energy from the gas was off by 0.38 eV on average (70% of their mean size), and too low in 16. Against seven measured activation energies of eliminations from silanes, halodisilanes and germanes in the gas, r²SCAN+rVV10 with zero-point terms was off by 0.18 eV on average (8%), and missed our mark on the changes between like reactions (0.28 eV off, or about 100% of their mean size). On those molecules ωB97M-V (7%) and CCSD(T) (5%) met our marks. The highest step of one atom's removal didn't predict the measured activation energies of eight whole etches of Si and SiO₂, and missed our mark. Three of those, all by halogens or their atoms, had a stage for which no path to a stable product was found, and the other five were off by 0.8 eV on average (about 80%). These checks, and any counts of repeated searches, are from calculations in our DFT code, another code. The quickest 26 of 28 steps that were searched afresh in both codes had the same sort of outcome, though in one a search found only a part of the path. Their r²SCAN+rVV10 barriers and other energies differed by a mean 0.018 eV (under 2%), and by at most 0.05 eV but for two reaction energies (0.13 and 0.28 eV), whose searches probably found different products. The other 2 weren't compared. RPBE has no dispersion term, so can put a state that dispersion binds, as it does a large adsorbed molecule, far too high. The methods' agreement is therefore also counted without it. A value “on a cluster” is a hybrid's on the slab, corrected to the named method on a cluster that is cut from it, and so isn't independent of that hybrid's."}, {"for": ["I"], "about": "Plane-wave PAW DFT on slabs in VASP 6.6.1, with no zero-point terms. A learned potential proposed the structures, r²SCAN+rVV10 converged them, and any other method is a single point on those. Where 17 saddles from the same search were set against experiments, mostly for small molecules on silicon and metals, r²SCAN+rVV10's energy from the gas was off by 0.38 eV on average (70% of their mean size), and too low in 16. Against seven measured activation energies of eliminations from silanes, halodisilanes and germanes in the gas, r²SCAN+rVV10 with zero-point terms was off by 0.18 eV on average (8%), and missed our mark on the changes between like reactions (0.28 eV off, or about 100% of their mean size). On those molecules ωB97M-V (7%) and CCSD(T) (5%) met our marks. The highest step of one atom's removal didn't predict the measured activation energies of eight whole etches of Si and SiO₂, and missed our mark. Three of those, all by halogens or their atoms, had a stage for which no path to a stable product was found, and the other five were off by 0.8 eV on average (about 80%). These checks, and any counts of repeated searches, are from calculations in our DFT code, another code. The quickest 26 of 28 steps that were searched afresh in both codes had the same sort of outcome, though in one a search found only a part of the path. Their r²SCAN+rVV10 barriers and other energies differed by a mean 0.018 eV (under 2%), and by at most 0.05 eV but for two reaction energies (0.13 and 0.28 eV), whose searches probably found different products. The other 2 weren't compared. RPBE has no dispersion term, so can put a state that dispersion binds, as it does a large adsorbed molecule, far too high. The methods' agreement is therefore also counted without it."}], "members": [{"member": "F", "note": "Earlier steps pressed their atoms into a tight place, and the value includes the relief of any strain there.", "r²SCAN+rVV10": 1.17, "CCSD(T) on a cluster": 1.6, "HSE06-D3(BJ)": 1.41, "rev-vdW-DF2": 1.19, "RPBE": 1.41, "ωB97M-V on a cluster": 1.47}, {"member": "Cl", "note": "Earlier steps pressed their atoms into a tight place, and the value includes the relief of any strain there.", "r²SCAN+rVV10": 1.64, "CCSD(T) on a cluster": 1.99, "HSE06-D3(BJ)": 1.79, "rev-vdW-DF2": 1.55, "RPBE": 1.83, "ωB97M-V on a cluster": 1.92}, {"member": "Br", "note": "Earlier steps pressed their atoms into a tight place, and the value includes the relief of any strain there.", "r²SCAN+rVV10": 1.56, "HSE06-D3(BJ)": 1.67, "rev-vdW-DF2": 1.48, "RPBE": 1.81, "ωB97M-V on a cluster": 1.76}, {"member": "I", "note": "No path was found. Earlier steps pressed their atoms into a tight place, and the value includes the relief of any strain there."}], "agreement": {"margin": 0.03, "all methods but CCSD(T) on a cluster and RPBE and ωB97M-V on a cluster": {"on_each_member's_sign": {"agree": 3, "disagree": 0}, "on_each_pair's_order": {"agree": 3, "disagree": 0}}, "all methods": {"on_each_member's_sign": {"agree": 3, "disagree": 0}, "on_each_pair's_order": {"agree": 2, "disagree": 0, "too_close_to_tell": 1}}, "HSE06-D3(BJ) against r²SCAN+rVV10": {"on_each_member's_sign": {"agree": 3, "disagree": 0}, "on_each_pair's_order": {"agree": 3, "disagree": 0}, "mean_difference": 0.167, "mean_absolute_difference_as_percent_of_the_mean_size": 11.4, "mean_absolute_difference_in_changes_between_members_as_percent_of_their_mean_size": 27.7}, "rev-vdW-DF2 against r²SCAN+rVV10": {"on_each_member's_sign": {"agree": 3, "disagree": 0}, "on_each_pair's_order": {"agree": 3, "disagree": 0}, "mean_difference": -0.05, "mean_absolute_difference_as_percent_of_the_mean_size": 4.3, "mean_absolute_difference_in_changes_between_members_as_percent_of_their_mean_size": 23.4}, "RPBE against r²SCAN+rVV10": {"on_each_member's_sign": {"agree": 3, "disagree": 0}, "on_each_pair's_order": {"agree": 2, "disagree": 0, "too_close_to_tell": 1}, "mean_difference": 0.227, "mean_absolute_difference_as_percent_of_the_mean_size": 15.6, "mean_absolute_difference_in_changes_between_members_as_percent_of_their_mean_size": 12.8}, "ωB97M-V on a cluster against r²SCAN+rVV10": {"on_each_member's_sign": {"agree": 3, "disagree": 0}, "on_each_pair's_order": {"agree": 3, "disagree": 0}, "mean_difference": 0.26, "mean_absolute_difference_as_percent_of_the_mean_size": 17.8, "mean_absolute_difference_in_changes_between_members_as_percent_of_their_mean_size": 21.3}, "CCSD(T) on a cluster against r²SCAN+rVV10": {"on_each_member's_sign": {"agree": 2, "disagree": 0}, "on_each_pair's_order": {"agree": 1, "disagree": 0}, "mean_difference": 0.39, "mean_absolute_difference_as_percent_of_the_mean_size": 27.8, "mean_absolute_difference_in_changes_between_members_as_percent_of_their_mean_size": 17.0}}}, {"quantity": "the saddle's energy from the gas, in eV", "methods_and_checks": [{"for": ["F", "Cl", "Br"], "about": "Plane-wave PAW DFT on slabs in VASP 6.6.1, with no zero-point terms. A learned potential proposed the structures, r²SCAN+rVV10 converged them, and any other method is a single point on those. Where 17 saddles from the same search were set against experiments, mostly for small molecules on silicon and metals, r²SCAN+rVV10's energy from the gas was off by 0.38 eV on average (70% of their mean size), and too low in 16. Against seven measured activation energies of eliminations from silanes, halodisilanes and germanes in the gas, r²SCAN+rVV10 with zero-point terms was off by 0.18 eV on average (8%), and missed our mark on the changes between like reactions (0.28 eV off, or about 100% of their mean size). On those molecules ωB97M-V (7%) and CCSD(T) (5%) met our marks. The highest step of one atom's removal didn't predict the measured activation energies of eight whole etches of Si and SiO₂, and missed our mark. Three of those, all by halogens or their atoms, had a stage for which no path to a stable product was found, and the other five were off by 0.8 eV on average (about 80%). These checks, and any counts of repeated searches, are from calculations in our DFT code, another code. The quickest 26 of 28 steps that were searched afresh in both codes had the same sort of outcome, though in one a search found only a part of the path. Their r²SCAN+rVV10 barriers and other energies differed by a mean 0.018 eV (under 2%), and by at most 0.05 eV but for two reaction energies (0.13 and 0.28 eV), whose searches probably found different products. The other 2 weren't compared. RPBE has no dispersion term, so can put a state that dispersion binds, as it does a large adsorbed molecule, far too high. The methods' agreement is therefore also counted without it. A value “on a cluster” is a hybrid's on the slab, corrected to the named method on a cluster that is cut from it, and so isn't independent of that hybrid's."}, {"for": ["I"], "about": "Plane-wave PAW DFT on slabs in VASP 6.6.1, with no zero-point terms. A learned potential proposed the structures, r²SCAN+rVV10 converged them, and any other method is a single point on those. Where 17 saddles from the same search were set against experiments, mostly for small molecules on silicon and metals, r²SCAN+rVV10's energy from the gas was off by 0.38 eV on average (70% of their mean size), and too low in 16. Against seven measured activation energies of eliminations from silanes, halodisilanes and germanes in the gas, r²SCAN+rVV10 with zero-point terms was off by 0.18 eV on average (8%), and missed our mark on the changes between like reactions (0.28 eV off, or about 100% of their mean size). On those molecules ωB97M-V (7%) and CCSD(T) (5%) met our marks. The highest step of one atom's removal didn't predict the measured activation energies of eight whole etches of Si and SiO₂, and missed our mark. Three of those, all by halogens or their atoms, had a stage for which no path to a stable product was found, and the other five were off by 0.8 eV on average (about 80%). These checks, and any counts of repeated searches, are from calculations in our DFT code, another code. The quickest 26 of 28 steps that were searched afresh in both codes had the same sort of outcome, though in one a search found only a part of the path. Their r²SCAN+rVV10 barriers and other energies differed by a mean 0.018 eV (under 2%), and by at most 0.05 eV but for two reaction energies (0.13 and 0.28 eV), whose searches probably found different products. The other 2 weren't compared. RPBE has no dispersion term, so can put a state that dispersion binds, as it does a large adsorbed molecule, far too high. The methods' agreement is therefore also counted without it."}], "members": [{"member": "F", "note": "Earlier steps pressed their atoms into a tight place, and the value includes the relief of any strain there.", "r²SCAN+rVV10": 0.9, "CCSD(T) on a cluster": 1.37, "HSE06-D3(BJ)": 1.16, "rev-vdW-DF2": 0.94, "RPBE": 1.31, "ωB97M-V on a cluster": 1.23}, {"member": "Cl", "note": "Earlier steps pressed their atoms into a tight place, and the value includes the relief of any strain there.", "r²SCAN+rVV10": 1.39, "CCSD(T) on a cluster": 1.77, "HSE06-D3(BJ)": 1.53, "rev-vdW-DF2": 1.31, "RPBE": 1.86, "ωB97M-V on a cluster": 1.69}, {"member": "Br", "note": "Earlier steps pressed their atoms into a tight place, and the value includes the relief of any strain there.", "r²SCAN+rVV10": 1.29, "HSE06-D3(BJ)": 1.36, "rev-vdW-DF2": 1.19, "RPBE": 1.81, "ωB97M-V on a cluster": 1.51}, {"member": "I", "note": "No path was found. Earlier steps pressed their atoms into a tight place, and the value includes the relief of any strain there."}], "agreement": {"margin": 0.03, "all methods but CCSD(T) on a cluster and RPBE and ωB97M-V on a cluster": {"on_each_member's_sign": {"agree": 3, "disagree": 0}, "on_each_pair's_order": {"agree": 3, "disagree": 0}}, "all methods": {"on_each_member's_sign": {"agree": 3, "disagree": 0}, "on_each_pair's_order": {"agree": 3, "disagree": 0}}, "HSE06-D3(BJ) against r²SCAN+rVV10": {"on_each_member's_sign": {"agree": 3, "disagree": 0}, "on_each_pair's_order": {"agree": 3, "disagree": 0}, "mean_difference": 0.157, "mean_absolute_difference_as_percent_of_the_mean_size": 13.1, "mean_absolute_difference_in_changes_between_members_as_percent_of_their_mean_size": 38.8}, "rev-vdW-DF2 against r²SCAN+rVV10": {"on_each_member's_sign": {"agree": 3, "disagree": 0}, "on_each_pair's_order": {"agree": 3, "disagree": 0}, "mean_difference": -0.0467, "mean_absolute_difference_as_percent_of_the_mean_size": 6.1, "mean_absolute_difference_in_changes_between_members_as_percent_of_their_mean_size": 28.6}, "RPBE against r²SCAN+rVV10": {"on_each_member's_sign": {"agree": 3, "disagree": 0}, "on_each_pair's_order": {"agree": 3, "disagree": 0}, "mean_difference": 0.467, "mean_absolute_difference_as_percent_of_the_mean_size": 39.1, "mean_absolute_difference_in_changes_between_members_as_percent_of_their_mean_size": 22.4}, "ωB97M-V on a cluster against r²SCAN+rVV10": {"on_each_member's_sign": {"agree": 3, "disagree": 0}, "on_each_pair's_order": {"agree": 3, "disagree": 0}, "mean_difference": 0.283, "mean_absolute_difference_as_percent_of_the_mean_size": 23.7, "mean_absolute_difference_in_changes_between_members_as_percent_of_their_mean_size": 22.4}, "CCSD(T) on a cluster against r²SCAN+rVV10": {"on_each_member's_sign": {"agree": 2, "disagree": 0}, "on_each_pair's_order": {"agree": 1, "disagree": 0}, "mean_difference": 0.425, "mean_absolute_difference_as_percent_of_the_mean_size": 37.1, "mean_absolute_difference_in_changes_between_members_as_percent_of_their_mean_size": 18.4}}}, {"quantity": "the adsorption energy, in eV", "methods_and_checks": [{"for": ["F", "Cl", "Br"], "about": "Plane-wave PAW DFT on slabs in VASP 6.6.1, with no zero-point terms. A learned potential proposed the structures, r²SCAN+rVV10 converged them, and any other method is a single point on those. Where 17 saddles from the same search were set against experiments, mostly for small molecules on silicon and metals, r²SCAN+rVV10's energy from the gas was off by 0.38 eV on average (70% of their mean size), and too low in 16. Against seven measured activation energies of eliminations from silanes, halodisilanes and germanes in the gas, r²SCAN+rVV10 with zero-point terms was off by 0.18 eV on average (8%), and missed our mark on the changes between like reactions (0.28 eV off, or about 100% of their mean size). On those molecules ωB97M-V (7%) and CCSD(T) (5%) met our marks. The highest step of one atom's removal didn't predict the measured activation energies of eight whole etches of Si and SiO₂, and missed our mark. Three of those, all by halogens or their atoms, had a stage for which no path to a stable product was found, and the other five were off by 0.8 eV on average (about 80%). These checks, and any counts of repeated searches, are from calculations in our DFT code, another code. The quickest 26 of 28 steps that were searched afresh in both codes had the same sort of outcome, though in one a search found only a part of the path. Their r²SCAN+rVV10 barriers and other energies differed by a mean 0.018 eV (under 2%), and by at most 0.05 eV but for two reaction energies (0.13 and 0.28 eV), whose searches probably found different products. The other 2 weren't compared. RPBE has no dispersion term, so can put a state that dispersion binds, as it does a large adsorbed molecule, far too high. The methods' agreement is therefore also counted without it. A value “on a cluster” is a hybrid's on the slab, corrected to the named method on a cluster that is cut from it, and so isn't independent of that hybrid's."}, {"for": ["I"], "about": "Plane-wave PAW DFT on slabs in VASP 6.6.1, with no zero-point terms. A learned potential proposed the structures, r²SCAN+rVV10 converged them, and any other method is a single point on those. Where 17 saddles from the same search were set against experiments, mostly for small molecules on silicon and metals, r²SCAN+rVV10's energy from the gas was off by 0.38 eV on average (70% of their mean size), and too low in 16. Against seven measured activation energies of eliminations from silanes, halodisilanes and germanes in the gas, r²SCAN+rVV10 with zero-point terms was off by 0.18 eV on average (8%), and missed our mark on the changes between like reactions (0.28 eV off, or about 100% of their mean size). On those molecules ωB97M-V (7%) and CCSD(T) (5%) met our marks. The highest step of one atom's removal didn't predict the measured activation energies of eight whole etches of Si and SiO₂, and missed our mark. Three of those, all by halogens or their atoms, had a stage for which no path to a stable product was found, and the other five were off by 0.8 eV on average (about 80%). These checks, and any counts of repeated searches, are from calculations in our DFT code, another code. The quickest 26 of 28 steps that were searched afresh in both codes had the same sort of outcome, though in one a search found only a part of the path. Their r²SCAN+rVV10 barriers and other energies differed by a mean 0.018 eV (under 2%), and by at most 0.05 eV but for two reaction energies (0.13 and 0.28 eV), whose searches probably found different products. The other 2 weren't compared. RPBE has no dispersion term, so can put a state that dispersion binds, as it does a large adsorbed molecule, far too high. The methods' agreement is therefore also counted without it."}], "members": [{"member": "F", "note": "Earlier steps pressed their atoms into a tight place, and the value includes the relief of any strain there.", "r²SCAN+rVV10": -0.27, "CCSD(T) on a cluster": -0.23, "HSE06-D3(BJ)": -0.25, "rev-vdW-DF2": -0.25, "RPBE": -0.1, "ωB97M-V on a cluster": -0.24}, {"member": "Cl", "note": "Earlier steps pressed their atoms into a tight place, and the value includes the relief of any strain there.", "r²SCAN+rVV10": -0.25, "CCSD(T) on a cluster": -0.22, "HSE06-D3(BJ)": -0.26, "rev-vdW-DF2": -0.24, "RPBE": 0.03, "ωB97M-V on a cluster": -0.22}, {"member": "Br", "note": "Earlier steps pressed their atoms into a tight place, and the value includes the relief of any strain there.", "r²SCAN+rVV10": -0.27, "HSE06-D3(BJ)": -0.31, "rev-vdW-DF2": -0.28, "RPBE": 0.03, "ωB97M-V on a cluster": -0.25}, {"member": "I", "note": "Its own record lists a doubt. Earlier steps pressed their atoms into a tight place, and the value includes the relief of any strain there.", "r²SCAN+rVV10": -0.26, "HSE06-D3(BJ)": -0.35, "rev-vdW-DF2": -0.29, "RPBE": 0.05}], "agreement": {"margin": 0.03, "all methods but CCSD(T) on a cluster and RPBE and ωB97M-V on a cluster": {"on_each_member's_sign": {"agree": 4, "disagree": 0}, "on_each_pair's_order": {"agree": 0, "disagree": 0, "too_close_to_tell": 6}}, "all methods": {"on_each_member's_sign": {"agree": 1, "disagree": 1, "too_close_to_tell": 2}, "on_each_pair's_order": {"agree": 0, "disagree": 2, "too_close_to_tell": 4}}, "HSE06-D3(BJ) against r²SCAN+rVV10": {"on_each_member's_sign": {"agree": 4, "disagree": 0}, "on_each_pair's_order": {"agree": 0, "disagree": 0, "too_close_to_tell": 6}, "mean_difference": -0.03, "mean_absolute_difference_as_percent_of_the_mean_size": 15.2, "mean_absolute_difference_in_changes_between_members_as_percent_of_their_mean_size": null}, "rev-vdW-DF2 against r²SCAN+rVV10": {"on_each_member's_sign": {"agree": 4, "disagree": 0}, "on_each_pair's_order": {"agree": 0, "disagree": 0, "too_close_to_tell": 6}, "mean_difference": -0.0025, "mean_absolute_difference_as_percent_of_the_mean_size": 6.7, "mean_absolute_difference_in_changes_between_members_as_percent_of_their_mean_size": null}, "RPBE against r²SCAN+rVV10": {"on_each_member's_sign": {"agree": 1, "disagree": 1, "too_close_to_tell": 2}, "on_each_pair's_order": {"agree": 0, "disagree": 0, "too_close_to_tell": 6}, "mean_difference": 0.265, "mean_absolute_difference_as_percent_of_the_mean_size": 101.0, "mean_absolute_difference_in_changes_between_members_as_percent_of_their_mean_size": null}, "ωB97M-V on a cluster against r²SCAN+rVV10": {"on_each_member's_sign": {"agree": 3, "disagree": 0}, "on_each_pair's_order": {"agree": 0, "disagree": 0, "too_close_to_tell": 3}, "mean_difference": 0.0267, "mean_absolute_difference_as_percent_of_the_mean_size": 10.1, "mean_absolute_difference_in_changes_between_members_as_percent_of_their_mean_size": null}, "CCSD(T) on a cluster against r²SCAN+rVV10": {"on_each_member's_sign": {"agree": 2, "disagree": 0}, "on_each_pair's_order": {"agree": 0, "disagree": 0, "too_close_to_tell": 1}, "mean_difference": 0.035, "mean_absolute_difference_as_percent_of_the_mean_size": 13.5, "mean_absolute_difference_in_changes_between_members_as_percent_of_their_mean_size": null}}}, {"quantity": "the reaction energy, in eV", "methods_and_checks": [{"for": ["F", "Cl", "Br"], "about": "Plane-wave PAW DFT on slabs in VASP 6.6.1, with no zero-point terms. A learned potential proposed the structures, r²SCAN+rVV10 converged them, and any other method is a single point on those. Where 17 saddles from the same search were set against experiments, mostly for small molecules on silicon and metals, r²SCAN+rVV10's energy from the gas was off by 0.38 eV on average (70% of their mean size), and too low in 16. Against seven measured activation energies of eliminations from silanes, halodisilanes and germanes in the gas, r²SCAN+rVV10 with zero-point terms was off by 0.18 eV on average (8%), and missed our mark on the changes between like reactions (0.28 eV off, or about 100% of their mean size). On those molecules ωB97M-V (7%) and CCSD(T) (5%) met our marks. The highest step of one atom's removal didn't predict the measured activation energies of eight whole etches of Si and SiO₂, and missed our mark. Three of those, all by halogens or their atoms, had a stage for which no path to a stable product was found, and the other five were off by 0.8 eV on average (about 80%). These checks, and any counts of repeated searches, are from calculations in our DFT code, another code. The quickest 26 of 28 steps that were searched afresh in both codes had the same sort of outcome, though in one a search found only a part of the path. Their r²SCAN+rVV10 barriers and other energies differed by a mean 0.018 eV (under 2%), and by at most 0.05 eV but for two reaction energies (0.13 and 0.28 eV), whose searches probably found different products. The other 2 weren't compared. RPBE has no dispersion term, so can put a state that dispersion binds, as it does a large adsorbed molecule, far too high. The methods' agreement is therefore also counted without it. A value “on a cluster” is a hybrid's on the slab, corrected to the named method on a cluster that is cut from it, and so isn't independent of that hybrid's."}, {"for": ["I"], "about": "Plane-wave PAW DFT on slabs in VASP 6.6.1, with no zero-point terms. A learned potential proposed the structures, r²SCAN+rVV10 converged them, and any other method is a single point on those. Where 17 saddles from the same search were set against experiments, mostly for small molecules on silicon and metals, r²SCAN+rVV10's energy from the gas was off by 0.38 eV on average (70% of their mean size), and too low in 16. Against seven measured activation energies of eliminations from silanes, halodisilanes and germanes in the gas, r²SCAN+rVV10 with zero-point terms was off by 0.18 eV on average (8%), and missed our mark on the changes between like reactions (0.28 eV off, or about 100% of their mean size). On those molecules ωB97M-V (7%) and CCSD(T) (5%) met our marks. The highest step of one atom's removal didn't predict the measured activation energies of eight whole etches of Si and SiO₂, and missed our mark. Three of those, all by halogens or their atoms, had a stage for which no path to a stable product was found, and the other five were off by 0.8 eV on average (about 80%). These checks, and any counts of repeated searches, are from calculations in our DFT code, another code. The quickest 26 of 28 steps that were searched afresh in both codes had the same sort of outcome, though in one a search found only a part of the path. Their r²SCAN+rVV10 barriers and other energies differed by a mean 0.018 eV (under 2%), and by at most 0.05 eV but for two reaction energies (0.13 and 0.28 eV), whose searches probably found different products. The other 2 weren't compared. RPBE has no dispersion term, so can put a state that dispersion binds, as it does a large adsorbed molecule, far too high. The methods' agreement is therefore also counted without it."}], "members": [{"member": "F", "note": "Earlier steps pressed their atoms into a tight place, and the value includes the relief of any strain there. It's to the lowest product found. The path's own is -0.77 eV in r²SCAN+rVV10.", "r²SCAN+rVV10": -0.92, "HSE06-D3(BJ)": -0.7, "rev-vdW-DF2": -0.71, "RPBE": -0.17}, {"member": "Cl", "note": "Earlier steps pressed their atoms into a tight place, and the value includes the relief of any strain there.", "r²SCAN+rVV10": 0.38, "CCSD(T) on a cluster": 0.5, "HSE06-D3(BJ)": 0.44, "rev-vdW-DF2": 0.42, "RPBE": 1.02, "ωB97M-V on a cluster": 0.41}, {"member": "Br", "note": "Earlier steps pressed their atoms into a tight place, and the value includes the relief of any strain there.", "r²SCAN+rVV10": 0.56, "HSE06-D3(BJ)": 0.54, "rev-vdW-DF2": 0.55, "RPBE": 1.14, "ωB97M-V on a cluster": 0.58}, {"member": "I", "note": "Other bonds changed too, so its value isn't this step's. Earlier steps pressed their atoms into a tight place, and the value includes the relief of any strain there."}], "agreement": {"margin": 0.03, "all methods but RPBE and CCSD(T) on a cluster and ωB97M-V on a cluster": {"on_each_member's_sign": {"agree": 3, "disagree": 0}, "on_each_pair's_order": {"agree": 3, "disagree": 0}}, "all methods": {"on_each_member's_sign": {"agree": 3, "disagree": 0}, "on_each_pair's_order": {"agree": 3, "disagree": 0}}, "HSE06-D3(BJ) against r²SCAN+rVV10": {"on_each_member's_sign": {"agree": 3, "disagree": 0}, "on_each_pair's_order": {"agree": 3, "disagree": 0}, "mean_difference": 0.0867, "mean_absolute_difference_as_percent_of_the_mean_size": 16.1, "mean_absolute_difference_in_changes_between_members_as_percent_of_their_mean_size": 16.2}, "rev-vdW-DF2 against r²SCAN+rVV10": {"on_each_member's_sign": {"agree": 3, "disagree": 0}, "on_each_pair's_order": {"agree": 3, "disagree": 0}, "mean_difference": 0.08, "mean_absolute_difference_as_percent_of_the_mean_size": 14.0, "mean_absolute_difference_in_changes_between_members_as_percent_of_their_mean_size": 14.9}, "RPBE against r²SCAN+rVV10": {"on_each_member's_sign": {"agree": 3, "disagree": 0}, "on_each_pair's_order": {"agree": 3, "disagree": 0}, "mean_difference": 0.657, "mean_absolute_difference_as_percent_of_the_mean_size": 105.9, "mean_absolute_difference_in_changes_between_members_as_percent_of_their_mean_size": 11.5}, "ωB97M-V on a cluster against r²SCAN+rVV10": {"on_each_member's_sign": {"agree": 2, "disagree": 0}, "on_each_pair's_order": {"agree": 1, "disagree": 0}, "mean_difference": 0.025, "mean_absolute_difference_as_percent_of_the_mean_size": 5.3, "mean_absolute_difference_in_changes_between_members_as_percent_of_their_mean_size": 5.6}}}]}